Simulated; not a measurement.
{"formula": "Ca8Pt2Au", "space_group": "Cm", "property": "relaxed structure and formation energy", "method": {"name": "r²SCAN", "program": "our DFT code", "known_error": "On alloys and other crystals with few anions or none in our tests, it missed measured formation enthalpies by 0.05 eV per atom and volumes by 1.5% on average. Its competing phases and elements may have used any of our builds. Put on one zero, their energies agreed within 0.13 meV per atom in nine of ten, but about one magnetic run in fifty ended in another state."}, "notes": ["A learned potential took the relaxation's first steps, and DFT finished it. No distortion of lower symmetry was looked for, except any that an order of spins or orbitals brings, so the crystal may be unstable against one.", "The values with spin–orbit coupling rest on a further run, with no atom moved. All the others leave it out. In our tests on six compounds, our DFT code and VASP differed by 0.01 eV per atom on average in the coupling's effect on the formation energy.", "The hull is built from a list of measured and predicted phases of these elements, in the same method. Most of those were relaxed by a learned potential and then loosely by DFT, which in a few left the potential's cell as it was.", "In our tests the cohesive energies of 22 transition metals missed by 0.4 eV per atom on average, and a compound carries its elements' errors in proportion.", "The states at the Fermi level are averaged over about 0.1 eV.", "A label such as Ca1 counts that element's sites, in the structure's order.", "The formation energy is relative to fcc Ca, fcc Pt and fcc Au.", "Our list of phases has no other structure of this formula, so none was compared."], "structure": {"cell": {"a": 8.868, "b": 12.993, "c": 6.066, "beta": 105.87}, "sites": [["Ca", "2a", 0, 0, 0], ["Ca", "2a", 0.264, 0, 0.6021], ["Ca", "4b", 0.1271, 0.2733, 0.7945], ["Ca", "4b", 0.3317, 0.3664, 0.3817], ["Ca", "4b", 0.4281, 0.1346, 0.1958], ["Pt", "4b", 0.1332, 0.186, 0.3039], ["Au", "2a", 0.6308, 0, 0.9671]], "relaxed_in": "r²SCAN", "before_relaxation": {"source": "a calculated one from the Alexandria database", "space_group": "Cm", "cell": {"a": 8.942, "b": 13.077, "c": 6.018, "beta": 105.71}, "sites": [["Ca", "2a", 0, 0, 0], ["Ca", "2a", 0.2598, 0, 0.6035], ["Ca", "4b", 0.1256, 0.271, 0.7968], ["Ca", "4b", 0.33, 0.3669, 0.3839], ["Ca", "4b", 0.4262, 0.1341, 0.1979], ["Pt", "4b", 0.1311, 0.186, 0.3042], ["Au", "2a", 0.6302, 0, 0.962]]}}, "values": {"formation_energy_eV_per_atom": -0.578, "energy_above_hull_meV_per_atom": 74, "cohesive_energy_eV_per_atom": 3.44, "band_gap_eV": 0.0, "states_at_fermi_level_per_eV_per_atom": 0.68, "unenhanced_sommerfeld_coefficient_mJ_per_K2_per_mol_of_atoms": 1.59, "density_g_per_cm3": 4.48, "volume_Å3_per_atom": 30.56, "magnetic_order": "none", "formation_energy_with_spin_orbit_eV_per_atom": -0.565, "band_gap_with_spin_orbit_eV": 0.0, "states_at_fermi_level_with_spin_orbit_per_eV_per_atom": 0.68, "dimensions_of_bonding": 3, "is_polar": true, "nearest_neighbours_Å": {"Ca–Pt": 2.89, "Ca–Au": 3.1}, "neighbours": {"Ca1 and Ca2": "2 Pt at 3.05 to 3.07 Å, 1 Au at 3.22 to 3.40 Å and 10 Ca at 3.53 to 4.09 Å", "Ca3": "1 Au at 3.12 Å, 2 Pt at 3.20 and 3.28 Å and 8 Ca at 3.57 to 4.03 Å", "Ca4": "2 Pt at 2.89 and 2.92 Å, 1 Au at 3.17 Å and 7 Ca at 3.41 to 3.73 Å", "Ca5": "2 Pt at 2.92 and 2.94 Å, 1 Au at 3.10 Å and 8 Ca at 3.41 to 3.91 Å", "Pt": "8 Ca at 2.89 to 3.28 Å [square antiprism]", "Au": "8 Ca at 3.10 to 3.40 Å"}, "lowest_mixture_of_other_formulas": [{"formula": "Ca5Pt2", "space_group": "C2/c", "share_of_atoms": 0.573, "formation_energy_eV_per_atom": -0.738, "structure_is_from": "the Materials Project"}, {"formula": "Ca5Au2", "space_group": "C2/c", "share_of_atoms": 0.318, "formation_energy_eV_per_atom": -0.573, "structure_is_from": "the Materials Project"}, {"formula": "Ca5Pt", "space_group": "Pnma", "share_of_atoms": 0.109, "formation_energy_eV_per_atom": -0.432, "structure_is_by_analogy": true}], "energy_above_that_mixture_meV_per_atom": 74}, "notes_on_the_results": {"notes": ["No lower state came from starting with parallel or opposed spins."]}, "run_times": {"relaxation_and_ground_state": ["The learned potential PET-MAD, first guess at the structure, which DFT may not use (11 atoms): 13 s on 4 vCPUs (AMD EPYC).", "Our DFT code, r²SCAN single point, 2 runs (11 atoms): 21 s (96 k-points, light settings) and 47 s (30 k-points, spin-polarised) on 4 vCPUs (AMD EPYC).", "Our DFT code, r²SCAN single point, 12 runs (11 atoms): from 17 s to 30 s (both of those: 96 k-points, spin-polarised, light settings) on 16 vCPUs (AMD EPYC), summing to 4.2 min.", "Our DFT code, r²SCAN relaxation (11 atoms, 135 k-points, 5 steps): 27 s on 16 vCPUs (AMD EPYC).", "Our DFT code, r²SCAN single point with band energies (11 atoms, 150 k-points, bands at 219 k-points): 39 s on 16 vCPUs (AMD EPYC).", "Our DFT code, r²SCAN single point with density of states (11 atoms, 75 k-points, 600-point k-mesh for the density of states): 30 s on 16 vCPUs (AMD EPYC).", "Our DFT code, r²SCAN+SOC single point with density of states (11 atoms, 75 k-points, 600-point k-mesh for the density of states): 95 s on 16 vCPUs (AMD EPYC).", "Together these used 2.1 vCPU-hours."]}}